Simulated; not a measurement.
{"formula": "Pd3ZnSb8", "space_group": "R-3", "property": "plasma frequency and Fermi velocity", "method": {"name": "r²SCAN", "program": "The DFT code and BoltzTraP2 26.3.1", "known_error": "In our tests on 28 metals, its plasma frequencies missed the measured ones by 13% in the median and were mostly too high, most of all in the magnets Fe and FeSn, at 1.7 and 2.6 times the measured."}, "notes": ["BoltzTraP2 interpolated the bands from 926 irreducible k-points. The sums over the Fermi surface are at 300 K, without spin–orbit coupling. The plasma frequency is Drude's, unscreened. All electrons are taken to have one mean free path λ, which isn't calculated. Correlations that make electrons heavier are left out."], "structure": {"cell": {"a": 9.251, "c": 11.467}, "sites": [["Pd", "9d", 0.5, 0, 0.5], ["Zn", "3b", 0, 0, 0.5], ["Sb", "6c", 0, 0, 0.125], ["Sb", "18f", 0.0025, 0.257, 0.6279]], "relaxed_in": "r²SCAN", "starting_structure": "a calculated one, made by putting other elements into a structure from the Materials Project or the Crystallography Open Database and relaxing it with the learned potential PET-OMat"}, "values": {"plasma_frequency_eV": 3.84, "rms_fermi_velocity_1e5_m_per_s": 5.34, "resistivity_times_mean_free_path_1e-16_ohm_m2": 18.8, "lowest_plasma_frequency_eV": 3.78, "highest_plasma_frequency_eV": 3.95, "resistivity_times_mean_free_path_along_best_axis_1e-16_ohm_m2": 18.5, "resistivity_times_mean_free_path_along_worst_axis_1e-16_ohm_m2": 19.0}, "ground_state": {"method": "r²SCAN", "program": "dft", "energy_above_hull_meV_per_atom": 64, "magnetic_order": "none"}, "notes_on_the_results": {"notes": ["The plasma frequency is 3.78 eV in the ab plane and 3.95 along c, with a root mean square of 3.84. On their own k-mesh, these sums have 0.47 states per eV and atom at the Fermi level.", "The resistivity times λ is 19.0 × 10⁻¹⁶ Ω m² in the ab plane and 18.5 along c, with a harmonic mean of 18.8."]}, "run_times": {"this_property": ["r²SCAN single point with band energies, 7 runs (12 atoms, 196 k-points): from 11 s (bands at 46 k-points) to 45 s (bands at 926 k-points) on 16 vCPUs (AMD EPYC), summing to 3.2 min.", "BoltzTraP2, band interpolation and Boltzmann transport, 4 runs (12 atoms, 5 bands): from 3 s (46 irreducible k-points) to 6 s (926 irreducible k-points) on 4 vCPUs (AMD EPYC), summing to 17 s.", "Together these used 53 vCPU-minutes."]}}